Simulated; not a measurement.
{"formula": "ZnInGeAs3", "space_group": "Cm", "property": "surface energy and work function", "of": {"face": "(0 0 1)", "terminations": ["As, with In at 0.46 Å beneath it as cut", "Zn, with As at 0.63 Å beneath it as cut"]}, "method": {"name": "r²SCAN+rVV10 on a slab", "program": "dft", "known_error": "In our r²SCAN tests, work functions were 0.2 eV too low on average and up to 0.7 (37 faces of 16 crystals), and five elements' mean surface energies within 21% of measurement; compounds' are untested."}, "notes": ["The surface stress is rough: in our test on one face of a metal, it went from 0.8 to 1.9 N/m with the mesh and the thickness.", "The cut breaks 7.2 Zn–As (2.42 Å) and 3.6 In–As (2.65 Å) bonds per nm², for the two new faces together.", "The slab's two sides differ, so its energy and stress are their means, and any pair of numbers is in the order of the terminations.", "The slab is bare and stoichiometric. A learned potential (PET-OMat) chose its cut and starting positions, from which r²SCAN+rVV10 relaxed it, with its middle held. A reconstruction may have been missed, and no other thickness was tried."], "caution": "Some of these results are doubtful; see the notes after them.", "values": {"mean_surface_energy_J_per_m2": 0.99, "work_function_eV": [3.83, 3.78], "mean_tensile_surface_stress_averaged_over_directions_N_per_m": -0.5, "outer_atoms_move_out_from_slab_middle_A": [{"As": {"least": 0.06, "greatest": 0.3}}, {"Zn": -0.82}]}, "structure": {"cell": {"a": 13.531, "b": 4.082, "c": 5.804, "beta": 115.29}, "sites": [["Zn", "2a", 0, 0, 0], ["In", "2a", 0.3321, 0, 0.3172], ["Ge", "2a", 0.662, 0, 0.6373], ["As", "2a", 0.1545, 0, 0.8793], ["As", "2a", 0.5065, 0, 0.229], ["As", "2a", 0.8328, 0, 0.5982]], "relaxed_in": "r²SCAN+rVV10", "starting_structure": "a calculated one from the Alexandria database", "slab": {"atoms": 36, "thickness_A": 15.7, "surface_cell": {"a": 7.07, "b": 8.16, "gamma": 106.8}}}, "ground_state": {"method": "r²SCAN+rVV10", "program": "dft", "energy_above_hull_meV_per_atom": 26, "magnetic_order": "none"}, "notes_on_the_results": {"notes": ["Relaxing forms new As–As bonds of 2.45 Å, and doubles the face's cell.", "It moves As atoms by up to 1.3 Å, so the values are of a face that has rearranged, and may no longer end as it was cut.", "Another cut of this face gives 1.02 J/m², as the mean of its two sides.", "The remaining notes are on the crystal's structure and ground state.", "The ground state's bands, in r²SCAN+rVV10, touch or overlap only slightly, and that functional can close a real gap."]}, "run_times": {"this_property": ["The learned potential PET-OMat, first guess at the structure, which DFT may not use (6 atoms): 10 s on 4 vCPUs (AMD EPYC).", "The learned potential PET-OMat, screening and relaxations of candidate slabs, 4 runs (at most 112 atoms): from 34 s (1 face) to 2.5 min (15 faces) on 16 vCPUs (Intel Xeon), summing to 4.9 min.", "r²SCAN+rVV10 relaxation in a fixed cell (18 atoms, 63 k-points, cell with vacuum, 5 steps): 3.8 min on 4 vCPUs (Intel Xeon Platinum 8259CL).", "r²SCAN+rVV10 relaxation in a fixed cell, 4 runs (36 atoms, 30 k-points, cell with vacuum): from 1.8 min (6 steps) to 4.2 min (9 steps) on 16 vCPUs (AMD EPYC), summing to 11 min.", "r²SCAN+rVV10 single point, 7 runs: from 47 s (12 atoms, 728 k-points) to 2.8 min (36 atoms, 56 k-points, cell with vacuum) on 16 vCPUs (AMD EPYC), summing to 12 min.", "r²SCAN+rVV10 single point (6 atoms, 1,540 k-points): 2.7 min on 4 vCPUs (Intel Xeon Platinum 8259CL).", "r²SCAN+rVV10 single point with band energies, 2 runs (36 atoms, 56 k-points, bands at 20 k-points, cell with vacuum): 3.3 to 3.6 min each on 16 vCPUs (AMD EPYC).", "Together these used 9.9 vCPU-hours.", "These runs were for 5 cuts of its faces together."]}}